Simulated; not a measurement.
{"formula": "SiO2", "space_group": "P3_221", "property": "point defect", "of": {"defect": "F on O's site"}, "method": {"name": "HSE06 supercell at one k-point, with the atoms relaxed from where r²SCAN left them after a search in PBEsol, and corrected for its size, with r²SCAN's changes of energy in a larger supercell of 162 atoms", "program": "VASP 6.6.1, with our DFT code for the band gap and the permittivities, and pydefect 0.10.1 for the correction", "known_error": "Twenty donors' levels were 0.13 eV from measured ones on average, but the eight deeper than 0.1 eV were 0.3 off and the worst 1.2; those tests had no larger supercell and no relaxation in the hybrid."}, "notes": ["Charges from +1 to −1 were calculated, in a supercell of 72 atoms whose images lie 9.8 Å apart. There, at one mean-value k-point, away from Γ, VASP relaxed ten defect structures with PBEsol, and then, with r²SCAN, the best at each charge that the defect held. A relaxation stops, often at its first step in the second functional, once it is predicted to gain under 4 meV more in the first or 8 meV in the second, and that gain is counted. One that runs out of steps may have up to 50 meV left. The size correction (after Kumagai and Oba) uses a static permittivity of 4.4 to 4.6 by axis.", "Only the nearest neighbours are listed, so longer bonds may be left out.", "The remaining notes are on the crystal's structure and ground state.", "The gap in r²SCAN is typically 20 to 30% too narrow, by our tests."], "caution": "Some of these results are doubtful; see the notes after them.", "values": {"host_band_gap_eV": 7.81, "stable_charges": [1, -1], "transition_levels": [{"charges": "+1/-1", "above_valence_band_eV": 5.19, "below_conduction_band_eV": 2.62}]}, "structure": {"cell": {"a": 4.923, "c": 5.418}, "sites": [["Si", "3a", 0.4693, 0, "2/3"], ["O", "6c", 0.1448, 0.7315, 0.5483]], "relaxed_in": "r²SCAN", "starting_structure": "a measured one from the Crystallography Open Database"}, "ground_state": {"method": "r²SCAN", "program": "our DFT code", "energy_above_hull_meV_per_atom": 0, "magnetic_order": "none"}, "notes_on_the_results": {"notes": ["VASP then relaxed the perfect cell and three of the defect's structures in HSE06, on the same lattice. The perfect cell's atoms moved by up to 0.02 Å, which gained 0.05 eV, and the defect's structures were given the same moves beforehand. The valence-band top is the perfect cell's highest level, moved by r²SCAN's step from its k-point to the true top. The gap of 7.81 eV is HSE06's by our DFT code on r²SCAN's structure, plus the 0.03 eV by which relaxing widened it at the cell's k-point.", "With r²SCAN, VASP also relaxed the states that are stable or nearly so in a larger supercell, of 162 atoms whose images lie 13.8 Å apart, and corrected them likewise. That changed their energies by 0.00 eV at +1, −0.04 eV at 0 and −0.08 eV at −1. HSE06 wasn't run in that cell, and its energies at those charges are given the same changes.", "As the Fermi level rises through the gap, the defect's charge goes from +1 to −1. (+1/−1) lies 5.19 eV above the valence-band top and 2.62 eV below the conduction-band bottom. It takes more than one electron at once (negative U), and there the charge 0 lies 0.24 eV higher.", "Counting from the valence-band top, the study from r²SCAN's energies, in HSE06's gap of 7.78 eV on r²SCAN's structure, has (+1/−1) at 5.22 eV.", "At a charge of +1, it has 2 Si at 1.73 to 1.77 Å, where O had 2 Si at 1.61 Å. At a charge of −1, it has 1 Si at 1.70 Å, where O had 2 Si at 1.61 Å, and lies 1.4 Å off the site.", "The defect's own relaxation in HSE06 gained 0.01 eV at +1, 0.01 eV at 0 and 0.01 eV at −1.", "The following capture's numbers are only for information, and aren't settled, since one of its two states isn't counted as stable. At a charge of −1 the defect can capture a hole from the valence-band top, which frees 4.96 eV. The atoms then move, by 11.6 amu^½ Å in mass-weighted distance, and give 2.91 eV to phonons, so the emission peaks at 2.04 eV. Of that relaxation, 0.38 eV is the correction for the cell's size, mostly for the ions' polarisation beyond it. The motion and its forces are only those within the cell. By the forces that set off that motion, the phonons' mean energy is 65 meV, and so the Huang–Rhys factor is 45. That makes the band 1.03 eV wide at half its height in the cold, and 1.11 eV at 300 K. The two states' parabolas cross 0.36 eV up, which is the classical barrier to capture without light. Any error in HSE06's gap passes into these energies. This capture is at the level (0/−1), 4.96 eV above the valence-band top and 2.85 eV below the conduction-band bottom. That isn't among the levels above, since the state at a charge of 0 misses being stable by 0.24 eV where it comes nearest. In that state, with one unpaired electron and 56% of the atoms' spin on one Si, it has 1 Si at 1.58 Å, where O had 2 Si at 1.61 Å, and one Si atom has moved 1.1 Å away from the defect's site.", "HSE06 often makes so wide a gap too narrow, by a few tenths of an eV or, in the widest, by over 2 eV, so levels may lie further from one edge or both than is given, and one just inside the true gap may be missed."]}, "run_times": {"this_property": ["Our DFT code, r²SCAN single point (9 atoms, 5×5×5 k-mesh): 3 s on 4 vCPUs (AMD EPYC).", "Our DFT code, HSE06 single point with band energies (9 atoms, 4×4×4 k-mesh, bands at 3 k-points): 11 s on 16 vCPUs (AMD EPYC).", "Our DFT code, r²SCAN single point with band energies (9 atoms, 180 k-points, bands at 4 k-points): 4 s on 4 vCPUs (AMD EPYC).", "Our DFT code, r²SCAN DFPT Γ-point phonons, permittivity and Born charges with their ground state (9 atoms, 5×5×5 k-mesh, 5×5×5 k-mesh for the density and further k-points of its own for the field's response): 11 s on 16 vCPUs (AMD EPYC).", "pydefect, finite-size charge corrections, 14 runs: 2 to 3 s each on 4 vCPUs, summing to 32 s.", "Its runs, timed or not, include those on the perfect crystal, and the semilocal search for the defect's structures."]}}